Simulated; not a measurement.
{"formula": "CaGe2O5", "space_group": "Pbam", "property": "surface energy and band edges", "of": {"face": "(1 0 0)", "termination": "half a plane of Ge2O2, with GeO2 at 0.78 Å beneath it as cut"}, "method": {"name": "r²SCAN on a slab", "program": "dft"}, "notes": ["The cut leaves half of one plane on each side, and a face that ends in a whole plane can have very different values.", "The cut breaks 16.9 Ge–O (1.87 to 1.94 Å) and 12.6 Ca–O (2.38 to 2.53 Å) bonds per nm², for the two new faces together.", "The slab is bare and stoichiometric. A learned potential (PET-OMat) chose its cut and starting positions, from which r²SCAN relaxed it, with its middle held.", "The remaining notes are on the crystal's structure and ground state.", "The measured crystal that matches it was made under high pressure, and may be only metastable at normal pressure.", "The gap in r²SCAN is typically 20 to 30% too narrow, by our tests."], "caution": "Some of these results are doubtful; see the notes after them.", "values": {"surface_energy_J_per_m2": null, "ionisation_energy_eV": null, "electron_affinity_eV": null}, "structure": {"cell": {"a": 7.314, "b": 8.294, "c": 5.722}, "sites": [["Ca", "4g", 0.1352, 0.3337, 0], ["Ge", "4e", 0, 0, 0.2466], ["Ge", "4h", 0.1086, 0.6458, 0.5], ["O", "4f", 0, 0.5, 0.2918], ["O", "4g", 0.1573, 0.0552, 0], ["O", "4h", 0.1567, 0.0719, 0.5], ["O", "8i", 0.1057, 0.7926, 0.2602]], "relaxed_in": "r²SCAN", "starting_structure": "a measured one from the Crystallography Open Database", "slab": {"atoms": 64, "thickness_A": 14.6, "surface_cell": {"a": 5.72, "b": 8.29, "gamma": 90.0}}}, "ground_state": {"method": "r²SCAN", "program": "dft", "energy_above_hull_meV_per_atom": 0, "magnetic_order": "none"}, "notes_on_the_results": {"notes": ["More than 3.5 Å below the face, neighbouring atoms move 0.9 Å against each other as the slab relaxes, so it may no longer be a piece of this crystal. So its figures are unreliable, and none is given as a value."], "on_the_method": {"known_error": "None applies, since it gives no value."}}, "run_times": {"this_property": ["The learned potential PET-OMat, first guess at the structure, which DFT may not use (32 atoms): 13 s on 4 vCPUs (AMD EPYC).", "The learned potential PET-OMat, screening and relaxations of candidate slabs, 3 runs (at most 128 atoms): from 3.3 min (1 face) to 11 min (13 faces) on 16 vCPUs, summing to 18 min.", "r²SCAN relaxation in a fixed cell, 9 runs (cell with vacuum): from 26 s (64 atoms, 6 k-points, 6 steps) to 2.8 min (192 atoms, 4 k-points, 6 steps) on 16 vCPUs (AMD EPYC), summing to 12 min.", "r²SCAN single point, 12 runs (cell with vacuum): from 16 s (64 atoms, 6 k-points) to 2.2 min (192 atoms, 6 k-points) on 16 vCPUs (AMD EPYC), summing to 10 min.", "r²SCAN single point, 4 runs: from 17 s (32 atoms, 48 k-points) to 52 s (64 atoms, 6 k-points, cell with vacuum) on 4 vCPUs (AMD EPYC), summing to 1.8 min.", "r²SCAN single point with band energies, 4 runs (cell with vacuum): from 1.9 min (96 atoms, 12 k-points, bands at 29 k-points) to 5.6 min (192 atoms, 6 k-points, bands at 14 k-points) on 16 vCPUs (AMD EPYC), summing to 15 min.", "r²SCAN single point with band energies, 2 runs (32 atoms, bands at 1 k-point): 13 s (16 k-points) and 14 s (24 k-points) on 4 vCPUs (AMD EPYC).", "HSE06 single point with band energies (32 atoms, 16 k-points, bands at 1 k-point): 21 s on 16 vCPUs (AMD EPYC).", "HSE06 single point, 2 runs (128 atoms, 2 k-points, cell with vacuum): 40 to 58 min each on 32 vCPUs (Intel Xeon).", "HSE06 single point, 2 runs (64 atoms, 6 k-points, cell with vacuum): 11 to 12 min each on 16 vCPUs (AMD EPYC).", "Together these used 73 vCPU-hours.", "These runs were for 5 cuts of its faces together."]}}